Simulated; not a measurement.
{"series": "The Σ17 (410)[001] symmetric tilt boundary in bcc crystals", "what_changes": "the crystal", "about": "These values are gathered from the members' own records, and the series may have further members that aren't given here. A pair of members is compared in the methods that have both. The methods disagree on it if two put it in opposite orders, each by more than any stated margin, and it's otherwise too close to tell if one is within that margin. Signs are counted likewise. A percentage is null where the mean size is within the margin. Agreement between methods doesn't show that they're right.", "quantities": [{"quantity": "the boundary's energy, in J/m²", "methods_and_checks": [{"for": ["Mo", "Nb", "Ta", "W"], "about": "DFT at 0 K in the DFT code, on the lowest form that a search with potentials found, but for any that was set aside. r²SCAN relaxed it, and PBEsol and RPBE are single points, scaled to their own bulk volumes. The parted faces keep the boundary's repeat, with no larger reconstruction, and may keep part of the boundary. This sort missed its lab check, of clean boundaries in metals. The median of three of our higher-energy boundaries stood for a polycrystal. The energies were measured hot, and ours are at 0 K. Works of separation are unchecked."}, {"for": ["V"], "about": "DFT at 0 K in the DFT code, on the lowest form that a search with potentials found, but for any that was set aside. The parted faces keep the boundary's repeat, with no larger reconstruction, and may keep part of the boundary. This sort missed its lab check, of clean boundaries in metals. The median of three of our higher-energy boundaries stood for a polycrystal. The energies were measured hot, and ours are at 0 K. Works of separation are unchecked."}], "members": [{"member": "Mo", "r²SCAN": 2.127, "PBEsol": 2.077, "RPBE": 1.904}, {"member": "Nb", "note": "With all its atoms free, the cleaved cell's thin grains or its second boundary changed, and r²SCAN's work of separation was 3.77 J/m². So the half of it around that boundary was held, which can leave the work a few per cent high. The grains are distorted even in their middles (an atom's neighbours lie up to 0.19 Å from their places), so the two boundaries interact. ", "r²SCAN": 1.182, "PBEsol": 1.248, "RPBE": 1.145}, {"member": "Ta", "r²SCAN": 1.484, "PBEsol": 1.487, "RPBE": 1.363}, {"member": "V"}, {"member": "W", "r²SCAN": 2.733, "PBEsol": 2.603, "RPBE": 2.43}]}, {"quantity": "the work of separation, in J/m²", "methods_and_checks": [{"for": ["Mo", "Nb", "Ta", "W"], "about": "DFT at 0 K in the DFT code, on the lowest form that a search with potentials found, but for any that was set aside. r²SCAN relaxed it, and PBEsol and RPBE are single points, scaled to their own bulk volumes. The parted faces keep the boundary's repeat, with no larger reconstruction, and may keep part of the boundary. This sort missed its lab check, of clean boundaries in metals. The median of three of our higher-energy boundaries stood for a polycrystal. The energies were measured hot, and ours are at 0 K. Works of separation are unchecked."}, {"for": ["V"], "about": "DFT at 0 K in the DFT code, on the lowest form that a search with potentials found, but for any that was set aside. The parted faces keep the boundary's repeat, with no larger reconstruction, and may keep part of the boundary. This sort missed its lab check, of clean boundaries in metals. The median of three of our higher-energy boundaries stood for a polycrystal. The energies were measured hot, and ours are at 0 K. Works of separation are unchecked."}], "members": [{"member": "Mo", "r²SCAN": 4.69, "PBEsol": 4.95, "RPBE": 4.02}, {"member": "Nb", "note": "With all its atoms free, the cleaved cell's thin grains or its second boundary changed, and r²SCAN's work of separation was 3.77 J/m². So the half of it around that boundary was held, which can leave the work a few per cent high. The grains are distorted even in their middles (an atom's neighbours lie up to 0.19 Å from their places), so the two boundaries interact. ", "r²SCAN": 3.78, "PBEsol": 4.05, "RPBE": 3.23}, {"member": "Ta", "r²SCAN": 4.06, "PBEsol": 4.24, "RPBE": 3.47}, {"member": "V"}, {"member": "W", "r²SCAN": 5.63, "PBEsol": 5.78, "RPBE": 4.88}]}, {"quantity": "the excess volume, in Å³/Å²", "methods_and_checks": [{"for": ["Mo", "Nb", "Ta", "W"], "about": "DFT at 0 K in the DFT code, on the lowest form that a search with potentials found, but for any that was set aside. r²SCAN relaxed it, and PBEsol and RPBE are single points, scaled to their own bulk volumes. The parted faces keep the boundary's repeat, with no larger reconstruction, and may keep part of the boundary. This sort missed its lab check, of clean boundaries in metals. The median of three of our higher-energy boundaries stood for a polycrystal. The energies were measured hot, and ours are at 0 K. Works of separation are unchecked."}, {"for": ["V"], "about": "DFT at 0 K in the DFT code, on the lowest form that a search with potentials found, but for any that was set aside. The parted faces keep the boundary's repeat, with no larger reconstruction, and may keep part of the boundary. This sort missed its lab check, of clean boundaries in metals. The median of three of our higher-energy boundaries stood for a polycrystal. The energies were measured hot, and ours are at 0 K. Works of separation are unchecked."}], "members": [{"member": "Mo", "r²SCAN": 0.24}, {"member": "Nb", "note": "With all its atoms free, the cleaved cell's thin grains or its second boundary changed, and r²SCAN's work of separation was 3.77 J/m². So the half of it around that boundary was held, which can leave the work a few per cent high. The grains are distorted even in their middles (an atom's neighbours lie up to 0.19 Å from their places), so the two boundaries interact. ", "r²SCAN": 0.13}, {"member": "Ta", "r²SCAN": 0.18}, {"member": "V"}, {"member": "W", "r²SCAN": 0.3}]}]}